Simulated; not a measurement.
{"step": "SiH4* → SiH3* + H*", "covered_by": "CH2CHCH2*, 4 in the cell, or 2.5 a nm²", "face": "IrSi(011)", "about": "Part of a network of reactions for the thermal atomic layer deposition of IrSi on itself. The slab was cut from the crystal at rev-vdW-DF2's lattice (a = 5.556, b = 3.295, c = 6.265 Å), and is 7.4 Å thick, with its lowest 50% of atoms held and Si outermost. In rev-vdW-DF2 it had the lowest surface energy, by only 1 to 3%, of 38 endings of 9 low-index faces that aren't polar, each in its smallest cell, at chemical potentials midway between those of the film's equilibria with its two neighbouring solids. In rev-vdW-DF2's tests of this slab with Cl, CO and an adatom, a finer k-mesh than the energies' moved an energy of adsorption by up to 0.03 eV (1.6%), and more held layers by 0.07 eV (4.1%), where the percentages are of those energies' mean size.", "method": "Plane-wave PAW DFT in our DFT code. rev-vdW-DF2 made the structures and vibrations, from starts that learned potentials proposed, and r²SCAN+rVV10, optB88-vdW and RPBE are single points on those structures. optB88-vdW is close kin to rev-vdW-DF2, so their agreement shows little. RPBE has no dispersion, so it binds large fragments too weakly, to the slab and to each other. A star marks what is adsorbed. Energies are electronic, with no zero-point energy unless they say so. PET-MAD ran with D3 dispersion. The slab is Ir48Si48, with its lowest 48 atoms held, in a cell of 1.57 nm² by 25 Å, with a dipole correction. Its k-mesh is 2×2 shifted for structures and 2×2 shifted for energies, which are extrapolated from a Gaussian smearing of 0.2 eV. Each energy had a search for lower electronic states. rev-vdW-DF2's also tested for a magnet, and the other methods have spin only where it found one. In a bond or a structure the slab's atoms are marked (s) and the layer's (l), and z is from the slab's highest atom under the layer alone. Atoms count as bonded within 1.22 times the sum of their covalent radii plus 0.1 Å, and hollows of different stacking aren't told apart. Wavenumbers are with the slab held still, so by the reduced mass the stretch of a bond to one of its atoms is too low, by up to about half where that atom is much the lighter. The layer is held still too, so the stretch of a heavy atom's bond to one of its light atoms can be several times too low. The layer's copies are spectators, and whatever the equation names is added to them. Every structure has that same count, which stay whole on the slab but are arranged anew, and its energy is taken against the layer alone, as its own search arranged it, which needn't be the lowest way. What is added can squeeze the spectators into the rest of a small cell, which can cost more than on a wide face at this coverage. Only a metal atom that is added, bare or in a complex, may bond to spectators, and not if one of its ligands is their like. Any other bond to one counts as another species, and so as another step. Whether such a layer would form, or last at a process's temperature, isn't tested here. Each reactant and product is at its lowest found, in a cell of its own with the whole layer. But SiH4* was sought by landing the free molecule, so a lower form may lie behind a barrier. A path may pass through such a form, and the values still count from the given one.", "the_layer_alone_in_rev-vdW-DF2": {"copies_by_their_bonds": {"C to 1 Ir; C to 1 Si (×2)": 4}}, "search": "The learned potential PET-MAD began 18 scans and 40 guesses with the bonds half made, tried tops in 96 further arrangements of the spectators, and refined the lowest. DFT tried 2 of its lowest paths, and a lower one may exist. Moves between sites, of the spectators too, are taken to be faster than the step.", "known_errors": ["Against 15 barriers of small molecules on Ru, Rh, Ir and NiAl, derived from measurements (three are those of functionals that match molecular beams, one of them RPBE), the mean absolute error was 0.41 eV (46% of the mean size) in rev-vdW-DF2, 0.50 (55%) in r²SCAN+rVV10, 0.35 (39%) in optB88-vdW and 0.16 (18%) in RPBE. On average rev-vdW-DF2 put the 7 from the gas 0.56 eV (77%) too low, the 5 splittings on the surface 0.29 eV (31%) too low and the 3 recombinations 0.28 eV (22%) too high. In rev-vdW-DF2, 29 differences between them of over 0.2 eV (0.87 on average) were 58% off, and 86% had the right sign. So rev-vdW-DF2 missed our pass mark (0.2 eV and 25%, with differences under 50% off and 85% right in sign). RPBE met it. Trends between faces are barely tested. No measured case had a halogen, a precursor or a large ligand, or was on Mo or a silicide.", "That check is of clean faces. Among spectators only two values were checked, water's binding among O on Ru and CO's barrier to burning among O on Rh (with 0.44 of a layer, against the measured 0.5), and the mean absolute error was 0.18 eV (20% of the mean size) in rev-vdW-DF2, 0.33 (37%) in r²SCAN+rVV10, 0.18 (21%) in optB88-vdW and 0.27 (30%) in RPBE. These are too few for a pass.", "A lower arrangement may exist. A fragment that is no step's reactant has seldom had such a start.", "Of 161 random states and tops on covered faces, a search twice as long from another seed found one lower by over 0.1 eV for 29 (18%), by 1.12 eV at most, and only a higher one for 25. It found one for 1 of the 2 that had none.", "In 14 random cases with no spin in the narrower cells, VASP's r²SCAN+rVV10 gave the saddles' heights over their two ends within 0.008 eV of this program's on average (1.0% of their mean size), and 0.04 eV at worst."], "outcome": "The top is a saddle that was converged on DFT's forces, with a negative curvature along its mode. DFT relaxations from its two sides gave the structures before and after it. Those could stop at 0.05 eV/Å, so either may be a shelf and no true minimum.", "top_above_the_reactants_eV": {"covered": {"rev-vdW-DF2": 0.06, "r²SCAN+rVV10": -0.01, "optB88-vdW": 0.17, "RPBE": 0.6, "range": "0.61 eV, 290% of their mean size (0.18 eV without RPBE)"}}, "top_above_the_free_molecule_eV": {"covered": {"rev-vdW-DF2": -0.18, "r²SCAN+rVV10": -0.25, "optB88-vdW": -0.15, "RPBE": 0.77, "range": "1.02 eV, 302% of their mean size (0.10 eV without RPBE)", "signs": "differ, but only by RPBE's"}}, "top_above_the_products_eV": {"covered": {"rev-vdW-DF2": 2.04, "r²SCAN+rVV10": 2.35, "optB88-vdW": 1.89, "RPBE": 2.0, "range": "0.46 eV, 22% of their mean size (0.46 eV without RPBE)"}}, "reaction_energy_eV": {"covered": {"rev-vdW-DF2": -1.98, "r²SCAN+rVV10": -2.36, "optB88-vdW": -1.71, "RPBE": -1.39, "range": "0.97 eV, 52% of their mean size (0.65 eV without RPBE)", "signs": "agree"}}, "rates": {"about": "By transition-state theory, at kT/h over the highest in free energy of the top and the two sides, with no tunnelling, diffusion or count of equivalent paths. Where two fragments meet, a constant is per site, and is to be multiplied by both coverages. The adsorbate's atoms vibrate harmonically on a rigid slab, with imaginary modes and those under 50 cm⁻¹ raised to that, which understates the entropy of what is loosely bound. They leave out the layer's own vibrations and the entropy of its arrangements.", "°C": [200, 300, 400], "forward": {"rev-vdW-DF2_zero_point_change_to_the_top_eV": 0.0, "rev-vdW-DF2_prefactor_over_the_top_at_300_°C_per_s": "9.0e+10", "log10_rate_constant_per_s": {"rev-vdW-DF2": [10.3, 10.4, 10.5], "r²SCAN+rVV10": [11.1, 11.0, 11.0], "optB88-vdW": [9.2, 9.4, 9.6], "RPBE": [4.6, 5.6, 6.4], "range": [6.5, 5.4, 4.6], "range_without_RPBE": [1.9, 1.6, 1.4]}}, "backward": {"rev-vdW-DF2_zero_point_change_to_the_top_eV": 0.0, "rev-vdW-DF2_prefactor_over_the_top_at_300_°C_per_s": "2.2e+13", "log10_rate_constant_per_s": {"rev-vdW-DF2": [-8.5, -4.6, -1.9], "r²SCAN+rVV10": [-11.8, -7.4, -4.3], "optB88-vdW": [-6.8, -3.3, -0.8], "RPBE": [-8.0, -4.2, -1.6], "range": [5.0, 4.1, 3.5], "range_without_RPBE": [5.0, 4.1, 3.5]}}, "from_the_gas": {"about": "Of an ideal gas that is trapped at every collision, and then either leaves or takes this step, on 15 sites a nm². It assumes a free way to where the path begins, which may be a ready hole in the layer, so the real chance may be orders of magnitude lower.", "collisions_per_site_and_s_at_10_Pa": [14000.0, 13000.0, 12000.0], "log10_chance_per_collision_if_the_way_in_is_free": {"rev-vdW-DF2": [-1.4, -1.6, -1.7], "r²SCAN+rVV10": [-0.7, -1.0, -1.2], "optB88-vdW": [-1.7, -1.9, -1.9], "RPBE": [-11.5, -9.9, -8.8], "range": [10.8, 8.9, 7.6], "range_without_RPBE": [1.0, 0.9, 0.7]}}}, "in_rev-vdW-DF2": {"apart": {"SiH4*": "it lies clear of the slab", "H*": "H to 1 Ir", "SiH3*": "Si to 2 Ir; H to 1 Ir"}, "along_the_path": {"before": {"eV_against_the_top_on_the_structures_mesh": -0.05, "parting_Si1–H3_Å": 1.54, "bonded": "no bond to the slab"}, "top": {"eV_against_the_top_on_the_structures_mesh": 0.0, "parting_Si1–H3_Å": 1.61, "bonded": "Si to 1 Ir; H to 1 Ir"}, "after": {"eV_against_the_top_on_the_structures_mesh": -2.0, "parting_Si1–H3_Å": 3.91, "bonded": "Si to 2 Ir; H to 1 Ir (×2)"}}, "at_the_top": {"bonds_to_the_slab_Å": {"Si1–Ir(s)": [2.89], "H3–Ir(s)": [1.72]}, "own_bonds_Å": {"Si1–H2": 1.5, "Si1–H3": 1.61, "Si1–H4": 1.49, "Si1–H5": 1.48}, "bader_charge_e": 0.03, "bader_charges_e": {"Si1": 2.47, "H2": -0.65, "H3": -0.5, "H4": -0.65, "H5": -0.65}, "work_function_eV": {"the_layer_alone": 4.29, "with_it": 4.29}, "wavenumbers_cm-1": "53i 77 153 231 261 487 599 807 882 923 1264 1669 2086 2150 2178", "to_the_nearest_spectators_Å": ["H3–C(l) 2.57", "H4–H(l) 2.95", "Si1–C(l) 3.67"], "structure_Å": "Si1 0.00 0.00 1.89; H2 0.62 -0.65 3.09; H3 1.36 0.07 1.03; H4 -0.34 1.40 2.26; H5 -1.18 -0.82 1.52; Ir(s) 1.32 -0.17 -0.68; C(l) 3.83 0.28 1.70; H(l) -0.81 4.31 2.46; C(l) -3.58 0.77 1.66"}}, "notes": ["On the clean face's lowest proposed path DFT found no saddle, as it only falls towards the products, so there is no top to compare.", "In RPBE the reactant lies above the free molecule at this structure, so barriers and rates from that state mean little there."], "doubts": ["The barrier to getting through the layer from the gas has no estimate here, and may be what limits this step.", "Some of these results are doubtful; see the notes after them."], "notes_on_the_results": {"doubts": ["In rev-vdW-DF2 3 of 5 starts of SiH4* on the clean face didn't stay as they were. The lowest of those became SiH3* + H*, 0.38 eV below the given state, which may be short-lived."]}, "run_times": ["a search for a fragment's layers with the learned potential PET-MAD (208 atoms): 10,047 s on 16 vCPUs (AMD EPYC).", "anneals by molecular dynamics, and relaxations with a learned potential, and not DFT (128 atoms): 137 s on one shared H100.", "relaxations with a learned potential, and not DFT (128 atoms): 2 s on one shared H100.", "rev-vdW-DF2 relaxation of a slab in our DFT code, 5 runs (128 atoms): 119 to 173 s each on 16 vCPUs (AMD EPYC, Intel Xeon).", "rev-vdW-DF2 single point on a slab in our DFT code, with a search for lower electronic states, 3 runs (128 to 133 atoms): 147 to 431 s each on 16 vCPUs (AMD EPYC, Intel Xeon).", "a search for a fragment's poses with the learned potential PET-MAD (101 atoms): 160 s on 16 vCPUs (AMD EPYC).", "a search for a step's saddles with the learned potential PET-MAD, 2 runs (101 to 133 atoms): 1,366 to 4,238 s each on 16 vCPUs (Intel Xeon).", "a search for a fragment's poses among spectators with the learned potential PET-MAD (133 atoms): 803 s on 16 vCPUs (Intel Xeon).", "rev-vdW-DF2 search for a saddle and its ends in our DFT code, with the learned potential PET-MAD choosing the steps (133 atoms): 2,528 s on 16 vCPUs (Intel Xeon).", "r²SCAN+rVV10 single point on a slab in our DFT code, with a search for lower electronic states, 2 runs (128 to 133 atoms): 139 to 257 s each on 16 vCPUs (AMD EPYC).", "optB88-vdW single point on a slab in our DFT code, with a search for lower electronic states, 2 runs (128 to 133 atoms): 58 to 131 s each on 16 vCPUs (AMD EPYC, Intel Xeon).", "RPBE single point on a slab in our DFT code, with a search for lower electronic states, 2 runs (128 to 133 atoms): 38 to 87 s each on 16 vCPUs (AMD EPYC, Intel Xeon).", "rev-vdW-DF2 force constants of an adsorbate by finite differences in our DFT code (133 atoms): 468 s on 16 vCPUs (AMD EPYC)."]}